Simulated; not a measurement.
{"formula": "K3Na2TcO6", "space_group": "C2/m", "property": "orbital make-up of the electronic states", "method": {"name": "r²SCAN, with Löwdin's projections of the states", "program": "our DFT code", "known_error": "In our tests on 61 crystals, our DFT code and VASP agreed within 0.05 eV on a centre and 1 point on a share nine times in ten, but another choice of orbitals often changes a share by 10 to 60% of itself, and typically moves a centre by 0.1 eV, or by 0.3 for an early metal's d and 0.7 for a metal's p."}, "notes": ["Our DFT code projects the states on free atoms' orbitals, made orthogonal by Löwdin's method, and our own script averages over energy, so counts and shares are approximate.", "A shell's centre is the mean energy of the middle 80% of its filled states, over all its element's atoms, and its marks are the means around their 10% and 90% points. Its count includes its share of the bonds, so a formally empty shell has one too.", "What a shell has below the lowest energy that is counted, as in the 2s bands of N, O and F, is left out, so its count can be short.", "Energies are from the valence-band top, and states are counted down to −12 eV, or −17 for K 3p. A shell may have gaps between its marks, so its centre is a mean and needn't be a level. Weight in a distant band can pull a mark far out, and the centre too.", "The shares of the highest filled and the lowest empty state are means over any states that are degenerate with them. Those within 0.3 eV can differ, since a flatter band nearby can outweigh that state.", "The rest of the states lies in shells that aren't named, such as most elements' outer s, or in no orbital, as between the atoms. Most metals' empty p shells aren't projected on, so their neighbours' counts and shares take in part of that weight.", "The remaining notes are on the crystal's structure and ground state.", "The gap in r²SCAN is typically 20 to 30% too narrow, by our tests."], "values": {"filled_shells": {"K 3p": {"electrons_per_atom": 5.9, "centre_eV": -12.33, "lower_mark_eV": -12.9, "upper_mark_eV": -12.0}, "Tc 4d": {"electrons_per_atom": 4.2, "centre_eV": -4.32, "lower_mark_eV": -4.7, "upper_mark_eV": -4.1}, "O 2p": {"electrons_per_atom": 5.0, "centre_eV": -1.54, "lower_mark_eV": -4.3, "upper_mark_eV": -0.2}}, "shares_within_0.3_eV_of_the_valence_band_top_percent": {"O 2p": 98, "the rest": 2}, "shares_within_0.3_eV_of_the_conduction_band_bottom_percent": {"Tc 4d": 52, "O 2p": 39, "the rest": 8}, "shares_of_the_highest_filled_state_percent": {"O 2p": 98, "the rest": 2}, "shares_of_the_lowest_empty_state_percent": {"Tc 4d": 54, "O 2p": 34, "the rest": 12}}, "structure": {"cell": {"a": 5.811, "b": 10.015, "c": 6.151, "beta": 108.11}, "sites": [["K", "2a", 0, 0, 0], ["K", "4g", 0, 0.3236, 0], ["Na", "4h", 0, 0.1659, 0.5], ["Tc", "2d", 0, 0.5, 0.5], ["O", "4i", 0.2971, 0, 0.6889], ["O", "8j", 0.1965, 0.3655, 0.6842]], "relaxed_in": "r²SCAN", "starting_structure": "a calculated one from the Alexandria database"}, "ground_state": {"method": "r²SCAN", "program": "our DFT code", "energy_above_hull_meV_per_atom": 10, "magnetic_order": "none"}, "notes_on_the_results": {"notes": ["The highest energy at which K 3p holds most of the states is −11.98 eV, and the next band begins 7.25 eV above that."]}, "run_times": {"this_property": ["Our DFT code, r²SCAN single point with density of states (12 atoms, 5×5×5 k-mesh, 1,440-point k-mesh for the density of states): 38 s on 16 vCPUs (Intel Xeon)."]}}